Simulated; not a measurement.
{"formula": "MgCrV(PO4)2F2", "space_group": "P1", "property": "magnetic ordering temperature, exchange couplings and magnons", "method": {"name": "r²SCAN+U (U = 1 eV on Cr and 1 eV on V) fit to collinear orders' energies, with a classical Monte Carlo", "program": "The DFT code and UppASD 6.0.2", "known_error": "On oxides and fluorides with a U it was mostly too low, and came within a quarter of the measured ordering temperature for 7 of 9 in our first test but only 1 of 11 in a second, where it gave 0.1 to 2 times the measured one, and it was far too high for a ferromagnetic iodide."}, "notes": ["These values belong to the calculated collinear order, which may well not be the real one, and another order would have others.", "The couplings are from the energies of collinear orders, with the relaxed crystal held. 28 runs were made, in cells of up to 30 atoms. The k-meshes have 30 to 60 points.", "The model leaves out anisotropy, which can hold a collinear order against a small gain.", "The Curie–Weiss temperature is much rougher than an ordering temperature, and can have the wrong sign where couplings compete.", "A coupling's neighbours are the number of such pairs that an atom of its first site has, on average.", "With a U the couplings and magnons may still be too strong. Classical spins order too low, which can hide that in the temperature.", "The remaining notes are on the crystal's structure and ground state.", "In our tests on oxides, the gap in r²SCAN with a U missed measured ones by 0.5 eV on average, and was about as often too wide as too narrow.", "r²SCAN+U can choose the wrong magnetic order, or give one to a crystal that really has none."], "caution": "Some of these results are doubtful; see the notes after them.", "structure": {"cell": {"a": 5.166, "b": 5.325, "c": 7.233, "alpha": 107.34, "beta": 108.83, "gamma": 97.82}, "sites": [["Mg", "1a", 0, 0, 0], ["Cr", "1a", 0.2669, 0.6081, 0.6738], ["V", "1a", 0.2713, 0.6195, 0.1935], ["P", "1a", 0.5801, 0.2586, 0.9411], ["P", "1a", 0.9351, 0.9739, 0.422], ["O", "1a", 0.0242, 0.8369, 0.5816], ["O", "1a", 0.1062, 0.9259, 0.2744], ["O", "1a", 0.3585, 0.2667, 0.0442], ["O", "1a", 0.5359, 0.4222, 0.8007], ["O", "1a", 0.5786, 0.9569, 0.8346], ["O", "1a", 0.6272, 0.8459, 0.2657], ["O", "1a", 0.8893, 0.3612, 0.1059], ["O", "1a", 0.9704, 0.2751, 0.5273], ["F", "1a", 0.141, 0.6836, 0.9134], ["F", "1a", 0.3952, 0.548, 0.4525]], "relaxed_in": "r²SCAN+U (U = 1 eV on Cr and 1 eV on V)", "starting_structure": "a calculated one from the Materials Project"}, "values": {"curie_temperature_K": null, "mean_field_temperature_K": null, "curie_weiss_temperature_K": 6.4, "model_keeps_the_order": false, "magnon_bandwidth_meV": null, "mean_spins_with_what_they_induce_μB": {"Cr": 3.0, "V": 2.0}, "chief_couplings": [{"pair": "Cr–V", "distance_Å": 3.5, "neighbours": 1, "J_meV": 1.63}, {"pair": "Cr–V", "distance_Å": 3.73, "neighbours": 1, "J_meV": 0.18}, {"pair": "Cr–V", "distance_Å": 5.22, "neighbours": 1, "J_meV": -0.15}, {"pair": "Cr–V", "distance_Å": 5.31, "neighbours": 1, "J_meV": 0.39}, {"pair": "Cr–V", "distance_Å": 5.38, "neighbours": 1, "J_meV": 0.36}, {"pair": "Cr–V", "distance_Å": 5.57, "neighbours": 1, "J_meV": 0.09}, {"pair": "Cr–V", "distance_Å": 6.04, "neighbours": 1, "J_meV": 0.02}, {"pair": "Cr–V", "distance_Å": 6.15, "neighbours": 1, "J_meV": 0.06}, {"pair": "V–V", "distance_Å": 5.17, "neighbours": 2, "J_meV": 0.1}, {"pair": "V–V", "distance_Å": 5.33, "neighbours": 2, "J_meV": 0.02}, {"pair": "Cr–Cr", "distance_Å": 5.33, "neighbours": 2, "J_meV": -0.63}, {"pair": "Cr–Cr", "distance_Å": 7.23, "neighbours": 2, "J_meV": 0.04}]}, "ground_state": {"method": "r²SCAN+U", "program": "dft", "energy_above_hull_meV_per_atom": 42, "magnetic_order": "ferromagnetic", "kind_of_order_is_decided_in_this_method": false}, "notes_on_the_results": {"notes": ["They are fitted to E = −Σ J e·e over pairs of unit vectors, so a positive J favours parallel spins. There are 16 couplings, out to 7.2 Å, which take in those of longer bonds. Of the couplings, 4 are too small to tell from none, and taken as none. The fit has no separate term for 2 bonds within that reach, the shortest at 7.12 Å, so their couplings are either missing or taken in by others. The fit misses the energies by 0.00 meV per spin, where those energies span 2.7 meV per spin. One of the orders lies 0.08 meV per spin below the calculated order.", "All of one atom's couplings add up to: Cr +1.41, V +2.83 meV.", "Cooled in UppASD, the model ends in a spiral or canted state, 0.09 meV per spin below this order. That gain is 8.2% of the cooled state's energy. In that state the Cr–Cr pairs at 5.33 Å that are parallel in this order have a mean cosine of −0.53, and the Cr–V pairs at 5.38 Å that are parallel in this order have a mean cosine of −0.27.", "In a classical Monte Carlo (UppASD) the cooled state orders at 2.0 K, against 9.3 K in mean field. Since that state isn't the collinear order that was calculated, neither of its temperatures is given as a value.", "With the same couplings, quantum spins that all had one S would have mean-field and Curie–Weiss temperatures (S + 1)/S times as large as these classical ones. But the model's moments differ in size, and if the real spins do too, no such factor holds.", "The remaining notes are on the crystal's structure and ground state.", "The magnetic order is undecided, since the lowest states are too close to rank with confidence.", "The gap depends on the order: in r²SCAN+U and on the same k-points, another state, with opposed spins and no net moment, has a gap that is 0.06 eV wider."]}, "run_times": {"this_property": ["r²SCAN+U single point, 28 runs (spin-polarised): from 8 s (15 atoms, 60 k-points) to 60 s (30 atoms, 48 k-points) on 16 vCPUs, summing to 9.3 min.", "UppASD, classical Heisenberg Monte Carlo temperature scan with the model's ground state (2 spins and 12 couplings per cell, supercells of some thousands of spins): 39 s on 16 vCPUs (AMD EPYC).", "Together these used 2.7 vCPU-hours."]}}